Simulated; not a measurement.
{"material": "amorphous Hf₆₇Al₂₂Ti₁₁ oxide", "nominal_atomic_percent": {"Al": 7.61, "Hf": 23.18, "O": 65.4, "Ti": 3.81}, "how_its_cells_were_made": "The learned potential PET-MAD-S 1.6 cooled 6 melts of about 103 atoms (starting temperature 4100 to 4400 K) at 89 to 97 K/ps, with its pressure corrected to DFT's, to 45% of their starting temperature, and then to 300 K in a few ps. VASP, in r²SCAN+rVV10 without spin, then relaxed each glass's atoms and volume at 0 K. Springs kept the hot anions from pairing. So fast a quench leaves more disorder than a real glass has, and the composition may really crystallise or unmix.", "cell": "Number 1 of 6. One cell's values scatter about the glass's.", "atoms_in_the_cell": {"Al": 8, "Hf": 23, "O": 66, "Ti": 4}, "structure": {"method": "A learned potential's quench, last relaxed in r²SCAN+rVV10 by our DFT code.", "cubic_cell_side_angstrom": 10.537, "positions_angstrom": {"Al": [[9.85, 8.34, 9.67], [4.83, 5.23, 5.17], [8.97, 0.66, 0.9], [5.71, 7.81, 9.43], [1.79, 2.19, 10.49], [0.66, 0.23, 8.56], [3.18, 9.16, 8.36], [5.85, 5.85, 2.83]], "Hf": [[5.43, 2.93, 10.23], [4.0, 2.43, 4.18], [1.69, 7.21, 4.39], [0.51, 2.34, 2.53], [9.53, 6.07, 2.95], [9.67, 9.43, 3.7], [3.86, 5.66, 9.62], [6.83, 1.46, 5.59], [1.25, 1.0, 5.72], [9.32, 3.57, 5.2], [8.23, 5.69, 9.63], [6.34, 4.26, 7.49], [3.82, 1.86, 7.73], [5.6, 0.78, 2.0], [9.69, 6.52, 6.51], [2.94, 4.7, 2.13], [6.57, 7.49, 6.29], [6.33, 0.04, 8.94], [1.97, 4.83, 6.69], [4.13, 9.74, 5.14], [0.66, 5.63, 10.24], [1.34, 9.45, 1.02], [9.08, 2.47, 8.7]], "O": [[9.25, 2.41, 1.3], [0.96, 8.8, 2.91], [7.25, 3.8, 9.4], [4.42, 4.39, 0.64], [7.47, 5.14, 2.45], [0.17, 9.86, 5.45], [5.94, 9.11, 5.49], [7.49, 0.32, 7.24], [2.69, 2.93, 6.25], [7.82, 2.71, 4.13], [5.49, 3.56, 5.77], [10.18, 7.4, 4.51], [1.17, 5.9, 2.97], [10.04, 1.19, 7.2], [5.79, 1.44, 3.89], [2.74, 0.68, 4.45], [8.22, 7.74, 10.27], [1.36, 3.66, 0.89], [1.15, 6.71, 6.36], [3.07, 5.62, 5.18], [5.85, 2.05, 8.24], [4.56, 4.07, 8.5], [8.32, 0.09, 4.93], [2.19, 3.27, 3.39], [2.05, 0.77, 7.52], [3.26, 8.88, 1.08], [6.01, 6.4, 4.51], [9.5, 5.66, 0.86], [1.83, 9.7, 9.42], [6.05, 6.12, 9.72], [0.14, 2.2, 4.62], [4.04, 1.97, 2.19], [2.48, 5.93, 0.49], [9.98, 9.43, 8.23], [8.77, 5.48, 4.95], [4.71, 4.32, 3.5], [9.77, 4.24, 9.28], [3.32, 8.28, 3.97], [5.27, 5.94, 6.84], [3.08, 8.94, 6.6], [2.1, 5.22, 8.62], [4.4, 10.45, 8.39], [5.46, 0.99, 0.01], [6.43, 8.54, 8.05], [6.14, 7.45, 1.92], [4.1, 6.36, 2.45], [8.02, 2.98, 6.78], [3.96, 7.67, 9.09], [4.76, 1.07, 6.0], [5.08, 9.7, 3.03], [10.02, 0.49, 2.61], [9.93, 6.7, 8.7], [6.58, 2.7, 1.47], [1.55, 1.01, 1.24], [8.15, 1.04, 9.79], [8.52, 8.18, 6.31], [9.91, 9.82, 0.27], [8.7, 7.97, 2.55], [6.07, 9.14, 10.51], [3.29, 2.26, 9.65], [0.03, 4.41, 6.58], [0.37, 1.74, 9.48], [9.8, 4.0, 3.14], [7.82, 5.78, 7.52], [0.62, 7.65, 0.14], [7.59, 10.37, 1.74]], "Ti": [[4.28, 8.22, 2.33], [7.97, 3.35, 2.39], [7.43, 8.54, 1.24], [9.05, 10.06, 6.64]]}}, "density": {"method": "The volume that VASP's r²SCAN+rVV10 gave after the learned potential's quench.", "known_error": "It was 4% from the measured density (root mean square) in 45 oxide glasses and dense films.", "g_per_cm3": 7.9}, "thermal_conductivity": {"method": "Calculated by the harmonic theory of Allen and Feldman, in r²SCAN+rVV10 without spin, by our plane-wave PAW DFT code. That relaxed the cell's atoms again at its volume, to 0.003 eV/Å, and found its force constants by perturbation theory, at 500 eV and Γ. They were interpolated to 4×4×4 wavevectors, with the long-ranged forces of the Born charges. A mode's diffusivity sums its couplings to the others by the heat flux, and we gave that sum's delta function a Gaussian's standard deviation of 1.2 meV, which is four spacings of the lower half of the modes. The modes have Bose–Einstein statistics, and the structure is frozen at every temperature. Anharmonicity, the long free paths of sound waves, any electrons' heat and a film's interfaces are left out.", "known_error": "It usually reads low, and it failed its check on films. For about 55 bulk oxide glasses at room temperature, it gave a median 0.8 of the measured value, and 0.65 to 1.1 for eight in ten. About a quarter of those were measured as diffusivities, which we multiplied by our own heat capacities. For 19 oxide and nitride films the median was 0.8 too, but that range was 0.5 to 1.6, and it predicted the changes between one laboratory's films no better than assuming none. In–Zn and In–Ga–Zn oxides read 0.45 to 0.75, and no oxide of Hf or Zr could be checked. Other temperatures are nearly unchecked, and the cold values can be much lower still, as Si₃N₄'s was at 100 K.", "at_300_k_w_per_m_k": 0.874, "along_x_y_and_z_at_300_k_w_per_m_k": [0.876, 0.899, 0.847], "by_temperature_w_per_m_k": {"100 K": 0.381, "150 K": 0.554, "200 K": 0.692, "250 K": 0.797, "300 K": 0.874, "400 K": 0.972, "500 K": 1.03, "600 K": 1.06}}, "dielectric_response": {"method": "Perturbation theory in r²SCAN+rVV10 by our DFT code, on a shifted 2×2×2 mesh, with the ions' part from the harmonic modes at Γ. One soft mode can dominate that part in a cell.", "known_error": "These weren't themselves checked against measurements. In 356 oxide cells both constants were a median 2% above those of a method in VASP, whose static constant erred by about 25% against measured oxides. That one was 1.6 to 1.8 times too high for five of nine films with much La or Zr, and only 0.4 to 0.6 of the four highest measured constants, those of Nb₂O₅, SrTa₂O₆, LaLuO₃ and a bismuth borate.", "electronic_dielectric_constant": 4.27, "static_dielectric_constant": 17.6, "mean_born_charges_e": {"Al": 3.04, "Hf": 5.0, "O": -2.4, "Ti": 4.71}}, "run_times": ["r²SCAN+rVV10 relaxation, perturbation theory with a field and Allen–Feldman sums in our DFT code (101 atoms): 707 s on 16 vCPUs (AMD EPYC)."]}